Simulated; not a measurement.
{"formula": "CoSb3", "space_group": "Im-3", "property": "sound speeds, the Debye temperature, and rough estimates of the thermal conductivity", "method": {"name": "Christoffel's equation for sound, starting from the crystal as relaxed in RPBE", "program": "dft", "run_in": "RPBE", "by_quantity": ["Debye temperature, longitudinal speed of sound, transverse speed of sound: RPBE, from the elastic constants"], "in_general": "The elastic constants, from strained cells in the ground state's own method, give the speeds and the Debye temperature. Cahill's model gives the conductivity of a glass, and Slack's formula a rough one for the crystal, with no scattering calculated and the anharmonicity guessed from Poisson's ratio. In our test on 51 measured crystals, with r²SCAN's elastic constants, Slack's was typically off by a factor of 2.6, either way. The ground state's own program gives the stresses. Our own scripts fit the elastic constants to them, and apply the published formulas."}, "structure": {"cell": {"a": 9.187}, "sites": [["Co", "8c", 0.25, 0.25, 0.25], ["Sb", "24g", 0, 0.159, 0.334]], "relaxed_in": "RPBE", "starting_structure": "a measured one from the Crystallography Open Database"}, "values": {"longitudinal_sound_speed_of_a_polycrystal_in_km/s": 4.57, "shear_sound_speed_of_a_polycrystal_in_km/s": 2.75, "Debye_mean_of_the_sound_speeds_in_km/s": 3.04, "highest_sound_speed_in_any_direction_in_km/s": 4.83, "lowest_sound_speed_in_any_direction_in_km/s": 2.56, "acoustic_impedance_of_a_polycrystal_in_MRayl": 33.2, "Debye_temperature_from_the_elastic_constants_in_K": 312, "least_lattice_thermal_conductivity_at_300_K_by_Cahill's_model_in_W/(m_K)": 0.63, "lattice_thermal_conductivity_at_300_K_by_Slack's_formula_in_W/(m_K)": 8.9}, "notes_on_the_results": {"notes": ["Sound, from the elastic constants by the DFT code's RPBE: in a polycrystal 4.57 km/s lengthwise and 2.75 in shear, from a bulk modulus of 78.3 GPa, a shear modulus of 55.2 GPa and a density of 7.27 g/cm³. Its acoustic impedance is 33.2 MRayl.", "The three waves' speeds in km/s are 4.83, 2.56 and 2.56 along a. Over all directions they range from 2.56 to 4.83.", "Debye temperature: 312 K, from a mean speed of 3.04 km/s, which is over the single crystal's directions and weights the slowest waves most.", "Cahill's model gives 0.63 W/(m K) at 300 K for the conductivity that its lattice would have as a glass, which is roughly the least that it could have.", "Slack's formula gives 8.9 W/(m K) at 300 K, for 16 atoms in the primitive cell and a Grüneisen parameter of 1.34, which is only guessed from Poisson's ratio, 0.21. No scattering of phonons was calculated."]}, "run_times": {"this_calculation": ["RPBE relaxation in a fixed cell for the elastic constants, 2 runs (16 atoms, 9×9×9 k-mesh, 4 steps): 4.1 to 8.6 min each on 16 vCPUs (Intel Xeon)."]}}